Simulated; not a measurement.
{"formula": "AgAuZn", "space_group": "P6_3/mmc", "property": "Mössbauer parameters", "of": {"nucleus": "197Au"}, "method": {"name": "r²SCAN", "program": "dft", "known_error": "Those of linear gold(I) were 11 to 38% too small, and those of square-planar gold(III) up to 1.9 mm/s off, most of all where the measured one is near zero."}, "notes": ["Spin–orbit coupling is left out, which can move the gradients at and beside Au. In our tests it moved some heavy elements' by next to nothing, and Bi's in Bi₂Se₃ by over half.", "The line was fitted to shifts from −1.47 to +2.45 mm/s, so one outside that range may be further off."], "caution": "The crystal's structure or ground state is in some doubt; see the notes after the results.", "values": {"sites": {"Au": {"isomer_shift_mm_per_s": null, "quadrupole_splitting_mm_per_s": 0.95, "Vzz_1e21_V_per_m2": 8.95, "asymmetry": 0, "Vzz_axis": "along c (towards a neighbouring Zn)"}}}, "structure": {"cell": {"a": 4.49, "c": 5.62}, "sites": [["Ag", "2a", 0, 0, 0], ["Au", "2c", "1/3", "2/3", 0.25], ["Zn", "2d", "1/3", "2/3", 0.75]], "relaxed_in": "r²SCAN", "starting_structure": "a guess, made by putting other elements into another crystal's structure, and relaxing or resizing it with learned potentials"}, "ground_state": {"method": "r²SCAN", "program": "dft", "energy_above_hull_meV_per_atom": 0, "magnetic_order": "none"}, "notes_on_the_results": {"notes": ["The parameters are for atoms at rest. Velocities are for the γ ray of 77.3 keV. The splitting has the sign of eQVzz, for the ground level's tabulated quadrupole moment Q of +547 mb (Stone, IAEA, INDC(NDS)-0833, 2021).", "At Au the isomer shift comes out as +3.08 mm/s.", "At Au, a coarser mesh of k-points changes the quadrupole splitting by 0.07 mm/s.", "By Löwdin's projections in the DFT code, Au's d orbitals hold 9.79 electrons, and dxy + dx²−y² − (dxz + dyz)/2 − dz² is −0.03, with z along the axis of Vzz. These counts move charge from anions to cations, so they compare only between sites with like neighbours, and to about 0.03 electron. A positive imbalance makes Vzz more positive, but uneven p orbitals, which aren't counted, often outweigh it.", "The isomer shift is against a source in Pt, from the density at the nucleus by a straight line that is fitted to the measured shifts of 12 sites. It misses those by nearly a fifth of their range, so the shift isn't given as a value.", "The remaining notes are on the crystal's structure and ground state.", "Learned potentials relaxed some other structures of this formula and put them higher, and DFT didn't calculate them, so one may still be lower."]}, "run_times": {"this_property": ["r²SCAN single point with electric field gradients (6 atoms, 4,860 k-points): 30 s on 4 vCPUs (Intel Xeon).", "r²SCAN single point with electric field gradients on a coarser k-mesh as a check (6 atoms, 2,352 k-points): 19 s on 4 vCPUs (Intel Xeon).", "r²SCAN single point (6 atoms, 1,089 k-points): 15 s on 4 vCPUs (AMD EPYC).", "Together these used 4.3 vCPU-minutes."]}}